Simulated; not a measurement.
{"formula": "Ca6HfO8", "space_group": "Fm-3m", "property": "electric field gradients and quadrupole couplings", "method": {"name": "r²SCAN", "program": "dft", "known_error": "In our tests on 74 crystals, 83 quadrupole couplings of various elements lay typically 10% from the measured ones, and within 25% four times in five, though small ones can be far off."}, "notes": ["The gradients are for atoms at rest. Vzz is the tensor's principal value of largest size. A coupling is the size of eQVzz/h, for the isotope's tabulated quadrupole moment Q (Stone, IAEA, INDC(NDS)-0833, 2021). A site's number counts its element's sites in the structure's order.", "Spin–orbit coupling is left out, which can move the gradients at and beside Hf. In our tests it moved some heavy elements' by next to nothing, and Bi's in Bi₂Se₃ by over half.", "The remaining notes are on the crystal's structure and ground state.", "The gap in r²SCAN is typically 20 to 30% too narrow, by our tests."], "structure": {"cell": {"a": 9.529}, "sites": [["Ca", "24d", 0, 0.25, 0.25], ["Hf", "4a", 0, 0, 0], ["O", "8c", 0.25, 0.25, 0.25], ["O", "24e", 0.2202, 0, 0]], "relaxed_in": "r²SCAN", "starting_structure": "a calculated one from the Materials Project"}, "values": {"sites": {"Ca": {"Vzz_1e21_V_per_m2": 2.25, "asymmetry": 0.62, "isotope": "43Ca", "quadrupole_coupling_size_MHz": 2.22, "highest_NQR_line_MHz": 0.457}, "Hf": {"Vzz_1e21_V_per_m2": 0.0}, "O1": {"Vzz_1e21_V_per_m2": 0.0}, "O2": {"Vzz_1e21_V_per_m2": -0.5, "asymmetry": 0.0, "Vzz_axis": "along ⟨100⟩ (towards a neighbouring Hf)", "isotope": "17O", "quadrupole_coupling_size_MHz": 0.309, "highest_NQR_line_MHz": 0.093}}}, "ground_state": {"method": "r²SCAN", "program": "dft", "energy_above_hull_meV_per_atom": 12, "magnetic_order": "none"}, "notes_on_the_results": {"notes": ["By Löwdin's projections, O2's p orbital along the axis of Vzz holds 1.69 electrons, and the two across it 1.68 each on average. These counts move charge from anions to cations, so they compare only between sites with like neighbours, and to about 0.03 electron. In our tests an imbalance of under 0.2 electron followed the gradient poorly."]}, "run_times": {"this_property": ["r²SCAN single point with electric field gradients (15 atoms, 6×6×6 k-mesh): 6 s on 4 vCPUs (AMD EPYC).", "r²SCAN single point (15 atoms, 6×6×6 k-mesh): 9 s on 4 vCPUs (AMD EPYC).", "Together these used 60 vCPU-seconds."]}}